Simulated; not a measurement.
{"formula": "ScRh2Ge2", "space_group": "I4/mmm", "property": "optical response and colour of a metal", "method": {"name": "r²SCAN", "program": "dft", "known_error": "In our tests on 21 metals, its reflectance near 633 nm missed the measured one by 4 percentage points in the median, but by 19 to 28 in copper, TiN and AuAl₂, and in an earlier test by 38 in VN."}, "notes": ["The spectrum is that of independent particles, without local fields or spin–orbit coupling. The free electrons' damping isn't calculated, but taken as 0.1 eV. The transitions between bands are smeared by 0.1 eV, and their lifetimes, which would smooth peaks and dips, are left out.", "A reflectance is a flat surface's at normal incidence, and the colour is that of its mirror reflection in daylight. They and ε are means over polarisations. The film is free-standing and has that mean ε, and the sunlight is AM1.5G. The sphere is far smaller than the wavelength, and a value for a range is a mean over photon energy.", "The lowest plasmon is taken as the first energy at which ε₁ rises through zero with an ε₂ under 2, or under 5 if that zero is sharp. The strongest peak of energy loss can lie far higher. Over 8 eV ε₁ often grazes zero, so the plasmon can be many eV wide, and another zero could have counted. Its energy hasn't been tested against measurement."], "values": {"unscreened_plasma_energy_of_free_electrons_eV": 4.12, "least_unscreened_plasma_energy_over_polarisations_eV": 3.45, "polarisation_of_plasmon_and_onset": "along c", "lowest_plasmon_eV": 16.77, "interband_onset_eV": null, "reflectance_percent": {"450 nm": 46, "550 nm": 50, "633 nm": 53, "650 nm": 52}, "permittivity_at_633_nm": {"ε1": 2.0, "ε2": 18}, "interband_ε2": {"0.5 eV": 47, "0.75 eV": 33, "1 eV": 29, "1.25 eV": 24, "1.5 eV": 20, "2 eV": 18, "3 eV": 12, "5 eV": 8.2}, "colour_CIELAB": {"L*": 76, "a*": 3, "b*": 4, "C*": 5}, "sunlight_absorbed_by_an_opaque_piece_percent": 44, "daylight_through_a_10_nm_film_percent": 27, "width_of_hyperbolic_range_eV": 0.0, "absorption_of_a_small_sphere_in_water_um2_per_um3": {"400 to 700 nm": 17, "700 to 1350 nm": 5.5}, "mean_interband_ε2_from_800_to_2500_nm": 29}, "structure": {"cell": {"a": 4.038, "c": 10.159}, "sites": [["Sc", "2a", 0, 0, 0], ["Rh", "4d", 0, 0.5, 0.25], ["Ge", "4e", 0, 0, 0.3808]], "relaxed_in": "r²SCAN", "starting_structure": "a calculated one from the Open Quantum Materials Database"}, "ground_state": {"method": "r²SCAN", "program": "dft", "energy_above_hull_meV_per_atom": 84, "magnetic_order": "none"}, "notes_on_the_results": {"notes": ["The free electrons' plasma energy is 4.12 eV (3.4 across c and 5.2 along c). The plasmon is given for light polarised along c, where the crystal conducts best. That polarisation's ε₁ first rises through zero at 2.34 eV, but with an ε₂ of 7.5 that is too damped to count as a plasmon. The lowest zero that is sharp, or has little loss, is the plasmon at 16.77 eV.", "For light polarised along c, the ε₂ of the transitions between bands is already over 1 at 0.3 eV, the lowest energy that is looked at, so no onset is given. A clear window, in which it stays under 1 just above the plasmon, is looked for only where the plasmon lies under 5 eV.", "At 633 nm, by axis, ε is 5.2 + 22i across c and −4.5 + 11i along c. Depending on the polarisation, it reflects 52% across c and 54% along c, a contrast of 2 points.", "The absorption of a small sphere of it in water has no strong, clear peak between 0.5 and 5 eV, but rises to 58 μm² per μm³ by 5 eV. The sphere's plasmon needs ε₁ near −3.5 and a small ε₂.", "From 0.61 eV to 2.23 eV, ε₁ is negative for one polarisation and positive for another, and that is the widest of several such stretches. But to count as hyperbolic it has to be larger in size than ε₂ in both, and no such range is 0.05 eV wide. Within that stretch it comes nearest at 0.85 eV, where ε is 14 + 30i across c and −53 + 38i along c."]}, "run_times": {"this_property": ["r²SCAN single point with independent-particle optics (5 atoms, 864 k-points, 78 bands, k·p interpolation between the k-points): 39 s on 4 vCPUs (Intel Xeon)."]}}